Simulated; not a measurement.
{"formula": "Ca3Co3N5", "space_group": "P-1", "property": "orbital make-up of the electronic states", "method": {"name": "r²SCAN, with Löwdin's projections of the states", "program": "our DFT code", "known_error": "In our tests on 61 crystals, our DFT code and VASP agreed within 0.05 eV on a centre and 1 point on a share nine times in ten, but another choice of orbitals often changes a share by 10 to 60% of itself, and typically moves a centre by 0.1 eV, or by 0.3 for an early metal's d and 0.7 for a metal's p."}, "notes": ["Our DFT code projects the states on free atoms' orbitals, made orthogonal by Löwdin's method, and our own script averages over energy, so counts and shares are approximate.", "A shell's centre is the mean energy of the middle 80% of its filled states, over all its element's atoms, and its marks are the means around their 10% and 90% points. Its count includes its share of the bonds, so a formally empty shell has one too.", "What a shell has below the lowest energy that is counted, as in the 2s bands of N, O and F, is left out, so its count can be short.", "Energies are from the Fermi level, and states are counted down to −12 eV. A shell may have gaps between its marks, so its centre is a mean and needn't be a level. Weight in a distant band can pull a mark far out, and the centre too.", "Densities of states are of both spins, and are converged to about 5%, except beside narrow peaks and in dips. Those at the Fermi level are averaged over about 0.1 eV, so beside a steep edge they take in its tail.", "The rest of the states lies in shells that aren't named, such as most elements' outer s, or in no orbital, as between the atoms. Most metals' empty p shells aren't projected on, so their neighbours' counts and shares take in part of that weight.", "The empty d shell of Ca is projected on for the shares, and not for the counts.", "The d shell of Ca is wide enough to take in part of the neighbours' states, so its weight at the Fermi level can be too high.", "The remaining notes are on the crystal's structure and ground state.", "r²SCAN can give a metal moments that are too large, or that the real one lacks, and can choose the wrong order."], "caution": "The crystal's structure or ground state is in some doubt; see the notes after the results.", "values": {"filled_shells": {"Co 3d": {"electrons_per_atom": 7.3, "centre_eV": -3.57, "lower_mark_eV": -6.0, "upper_mark_eV": -1.0}, "N 2p": {"electrons_per_atom": 4.5, "centre_eV": -4.07, "lower_mark_eV": -6.2, "upper_mark_eV": -1.3}}, "states_at_the_fermi_level_per_eV_per_atom": 0.2, "mean_states_per_eV_per_atom_in_ranges_from_the_fermi_level": {"−1.5 to 0 eV": 0.46, "−0.3 to 0 eV": 0.25, "0 to 0.3 eV": 0.48, "0 to 1.5 eV": 0.55}, "shares_at_the_fermi_level_percent": {"Co 3d": 61, "N 2p": 30, "Ca 3d": 6, "the rest": 4}, "states_at_the_fermi_level_per_eV_per_atom_of_its_element": {"Ca 3d": 0.041, "Co 3d": 0.45, "N 2p": 0.13}}, "structure": {"cell": {"a": 5.589, "b": 6.744, "c": 8.273, "alpha": 107.87, "beta": 105.34, "gamma": 94.85}, "sites": [["Ca", "2i", 0.1606, 0.3698, 0.3735], ["Ca", "2i", 0.1547, 0.1689, 0.6992], ["Ca", "2i", 0.3147, 0.9106, 0.1082], ["Co", "2i", 0.1942, 0.4457, 0.0645], ["Co", "2i", 0.3901, 0.6236, 0.7909], ["Co", "2i", 0.4108, 0.8219, 0.4709], ["N", "2i", 0.1232, 0.5589, 0.8766], ["N", "2i", 0.25, 0.0341, 0.4012], ["N", "2i", 0.2588, 0.7205, 0.6052], ["N", "2i", 0.3267, 0.1955, 0.005], ["N", "2i", 0.4427, 0.6127, 0.2783]], "relaxed_in": "r²SCAN", "starting_structure": "a calculated one from the Materials Project"}, "ground_state": {"method": "r²SCAN", "program": "our DFT code", "energy_above_hull_meV_per_atom": 56, "magnetic_order": "antiferromagnetic"}, "notes_on_the_results": {"notes": ["Within 1.5 eV of the Fermi level the density of states, per eV and atom and averaged over about 0.1 eV, is highest (0.78) at −1.25 eV. Within 1.5 eV of the Fermi level it is lowest (0.20) at −0.05 eV.", "The remaining notes are on the crystal's structure and ground state.", "Without a U, r²SCAN may turn an insulating nitride with moments into a metal: in our tests HSE06 opened a gap of over 0.3 eV in 12 of 40 such metals."]}, "run_times": {"this_property": ["Our DFT code, r²SCAN single point with density of states, 2 runs (44 atoms, 5×5×5 k-mesh, 648-point k-mesh for the density of states, spin-polarised): 19 to 20 min each on 16 vCPUs (AMD EPYC).", "Of these, the runs added for the analysis of the shells (methods run: r²SCAN) used 5.1 vCPU-hours.", "Of these, the runs added for the analysis of the Fermi level (methods run: r²SCAN) used 5.4 vCPU-hours.", "A calculation may also rest on runs that weren't added for it."]}}